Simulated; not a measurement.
{"formula": "Na3Sc2PuSe6", "space_group": "C2/m", "property": "effective masses", "method": {"name": "r²SCAN without spin–orbit coupling or phonons, as the bare bands' conductivity masses, averaged over each edge's carriers at 300 K", "program": "The DFT code and BoltzTraP2 26.3.1"}, "notes": ["A carrier's mass is the harmonic mean over directions.", "The distance to the next band is the least at one k-point, among the states within 0.1 eV of the edge.", "A density-of-states mass is that of one band with both spins which would hold as many carriers.", "The moments are held in their order, which a real crystal may have lost at 300 K. Another order, even of nearly the same energy, can halve or double a heavy mass.", "In reality an actinide's 5f bands are much changed by spin–orbit coupling and by correlation, which are left out, so the figures for any edge that is made of them are only a rough guide.", "Coordinates of k are in the reciprocal axes of the conventional cell.", "The remaining notes are on the crystal's structure and ground state.", "A partly filled 5f shell has several states in r²SCAN, and a calculation can end in one that is up to 0.1 eV per atom above the lowest, with another gap and another ranking of the magnetic orders.", "r²SCAN puts the filled 5f levels of plutonium too high and the empty ones too low, so the real gap may be much wider than r²SCAN's.", "r²SCAN can choose the wrong magnetic order, or give one to a crystal that really has none."], "caution": "Some of these results are doubtful; see the notes after them.", "values": {"electron_mass_mₑ": 9.1, "electron_masses_by_direction_mₑ": {"at 2° from a": 5.1, "along b": 9.5, "at 2° from the normal to the ab plane": 36}, "electron_density_of_states_mass_mₑ": 6.8, "effective_density_of_conduction_states_at_300_K_per_cm3": 4.5e+20, "conduction_bottom_at": "zone-boundary point k = (0, 1, 0.5)", "distance_to_the_next_conduction_band_of_its_spin_eV": 0.03, "distance_to_the_conduction_bottom_of_the_other_spin_eV": 0.37, "hole_mass_mₑ": 4.7, "hole_masses_by_direction_mₑ": {"along b": 2.2, "along a": 6.0, "normal to the ab plane": 48}, "hole_density_of_states_mass_mₑ": 2.6, "effective_density_of_valence_states_at_300_K_per_cm3": 1e+20, "valence_top_at": "Γ", "distance_to_the_next_valence_band_of_its_spin_eV": 0.0, "distance_to_the_valence_top_of_the_other_spin_eV": 0.89}, "structure": {"cell": {"a": 6.977, "b": 12.16, "c": 7.271, "beta": 108.89}, "sites": [["Na", "2a", 0, 0, 0], ["Na", "4g", 0, 0.337, 0], ["Sc", "4h", 0, 0.1674, 0.5], ["Pu", "2d", 0, 0.5, 0.5], ["Se", "4i", 0.2242, 0, 0.724], ["Se", "8j", 0.2499, 0.3244, 0.7238]], "relaxed_in": "r²SCAN", "starting_structure": "a calculated one from the Alexandria database"}, "ground_state": {"method": "r²SCAN", "program": "dft", "energy_above_hull_meV_per_atom": 11, "magnetic_order": "ferromagnetic", "kind_of_order_is_decided_in_this_method": false}, "notes_on_the_results": {"notes": ["HSE06 puts the conduction bottom at zone-boundary point k = (0.5, 0.5, −0.5), so the electrons' masses may differ from these.", "The gap of these bands, 0.87 eV, is well under HSE06's, 1.91, so their edges may be other states than the real ones, or have other shapes.", "The remaining notes are on the crystal's structure and ground state.", "The ground state's moments on plutonium are the spins alone, without the orbital moments that spin–orbit coupling brings. The real moments on plutonium, and their order, may be quite different, or they may vanish.", "The magnetic order is undecided, since the lowest states are too close to rank with confidence.", "The gap depends on the order: in r²SCAN and on the same k-points, another state, with opposed spins and no net moment, has a gap that is 0.10 eV wider."], "on_the_method": {"known_error": "We have no test on magnets or on bands as narrow as its electrons' and holes', whose masses depend strongly on the functional, and whose real carriers often hop as small polarons."}}, "run_times": {"this_property": ["r²SCAN single point with band energies, 5 runs (12 atoms, 180 k-points, spin-polarised): from 86 s (bands at 63 k-points) to 2.6 min (bands at 320 k-points) on 16 vCPUs (Intel Xeon), summing to 10 min.", "BoltzTraP2, band interpolation and Boltzmann transport (12 atoms, 8 bands, 579 irreducible k-points): 8 s on 4 vCPUs (AMD EPYC).", "Together these used 2.8 vCPU-hours."]}}